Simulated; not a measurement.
{"formula": "CuAuAl2Te4", "space_group": "Pmn2_1", "property": "spin–orbit splittings at the band edges", "method": {"name": "r²SCAN with spin–orbit coupling", "program": "dft", "known_error": "In our tests on 11 semiconductors with no atom heavier than tellurium, r²SCAN's split-off energies were typically 5% under the measured ones (in Carrier and Wei, arXiv:cond-mat/0403409), while its gaps are usually too narrow, and its spin splittings have had only one test against measurement (Sakano et al., arXiv:1205.3005)."}, "notes": ["The bands, and so the gap, were made self-consistent with spin–orbit coupling, with no atom moved.", "The remaining notes are on the crystal's structure and ground state.", "r²SCAN+rVV10 puts Cu's and Ag's filled d levels too high, so such a compound's gap is typically 0.6 to 1.1 eV too narrow, and can close.", "With spin–orbit coupling a gap in r²SCAN+rVV10 is usually too narrow, so it needn't be nearer the real one than the gap without."], "caution": "Some of these results are doubtful; see the notes after them.", "values": {"r²SCAN_gap_without_the_coupling_eV": 1.03, "r²SCAN_gap_with_the_coupling_eV": 0.93, "valence_top_at": "Γ", "conduction_bottom_at": "Γ", "valence_spin_splitting_meV": 0, "valence_spin_splitting_coefficient_α_eV_Å": 0.06, "conduction_spin_splitting_meV": 0, "conduction_spin_splitting_coefficient_α_eV_Å": 0.19}, "structure": {"cell": {"a": 8.511, "b": 7.453, "c": 7.118}, "sites": [["Cu", "2a", 0, 0.1782, 0], ["Au", "2a", 0, 0.8231, 0.4884], ["Al", "4b", 0.2493, 0.3393, 0.5106], ["Te", "2a", 0, 0.1682, 0.6412], ["Te", "2a", 0, 0.8488, 0.1133], ["Te", "4b", 0.24, 0.3331, 0.14]], "relaxed_in": "r²SCAN+rVV10", "starting_structure": "a calculated one from the Alexandria database"}, "ground_state": {"method": "r²SCAN+rVV10", "program": "dft", "energy_above_hull_meV_per_atom": 35, "magnetic_order": "none"}, "notes_on_the_results": {"notes": ["Without the coupling, the valence edge at Γ has three levels within 330 meV. With it, the second pair of levels there lies 270 meV lower than the first, and the third 415 meV lower. The closest fit to one threefold level has a split-off energy of 183 meV. That doesn't count as a value, since levels so far apart may be unrelated, and fit by chance.", "Without the coupling, the conduction edge isn't a threefold level that lies clear of the other bands, so it gets no split-off energy.", "Spins at the valence edge: the band's two branches lie within 1 meV of each other. Near Γ they part by 2αk, with a linear coefficient α of 0.06 eV Å along [1 0 0], under 0.05 along [0 1 0], and next to nothing at right angles to both. The spins mix Rashba's pattern with Dresselhaus's. Their component along any one axis makes up at most 86% of their squared length, with each direction of k weighted by its splitting squared. But the spin–orbit field that splits the branches keeps less to one axis than the spins do, since they follow it more fully along some axes than along others. The field's share, which is the largest α² over the sum of α² along α's three principal axes, is 82%, and counts as the overall share. Rashba's pattern makes up 16% of the spins' squared length, with the same weights.", "Spins at the conduction edge: the band's two branches lie within 1 meV of each other. Near Γ they part by 2αk, with a linear coefficient α of 0.19 eV Å along [0 1 0], 0.14 along [1 0 0], and next to nothing at right angles to both. The spins turn the opposite way to k as k goes round the point, in Dresselhaus's pattern. Their component along any one axis makes up at most 66% of their squared length, with each direction of k weighted by its splitting squared. Rashba's pattern makes up 3% of the spins' squared length, with the same weights."]}, "run_times": {"this_property": ["r²SCAN single point, 2 runs (16 atoms): 16 s (24 k-points) and 38 s (96 k-points) on 4 vCPUs.", "r²SCAN single point with band energies (16 atoms, 24 k-points, bands at 54 k-points): 17 s on 16 vCPUs (AMD EPYC).", "r²SCAN single point with band energies (16 atoms, 24 k-points, bands at 15 k-points): 28 s on 4 vCPUs (Intel Xeon).", "r²SCAN+SOC single point with band energies (16 atoms, 24 k-points, with a search for the band edges over many further k-points): 2.0 min on 16 vCPUs (Intel Xeon).", "Together these used 42 vCPU-minutes."]}}